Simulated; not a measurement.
{"formula": "Ag2UV2Se6", "space_group": "C2/m", "property": "effective masses", "method": {"name": "r²SCAN without spin–orbit coupling or phonons, as the bare bands' conductivity masses, averaged over each edge's carriers at 300 K", "program": "The DFT code and BoltzTraP2 26.3.1", "known_error": "We have no test on magnets or on f bands, whose masses depend strongly on the functional."}, "notes": ["A carrier's mass is the harmonic mean over directions.", "The distance to the next band is the least at one k-point, among the states within 0.1 eV of the edge.", "A density-of-states mass is that of one band with both spins which would hold as many carriers.", "The moments are held in their order, which a real crystal may have lost at 300 K. Another order, even of nearly the same energy, can halve or double a heavy mass.", "In reality an actinide's 5f bands are much changed by spin–orbit coupling and by correlation, which are left out, so the figures for any edge that is made of them are only a rough guide.", "Coordinates of k are in the reciprocal axes of the conventional cell.", "The remaining notes are on the crystal's structure and ground state.", "A partly filled 5f shell has several states in r²SCAN, and a calculation can end in one that is up to 0.1 eV per atom above the lowest, with another gap and another ranking of the magnetic orders.", "The ground state's moments on uranium are the spins alone, without the orbital moments that spin–orbit coupling brings. The real moments on uranium, and their order, may be quite different, or they may vanish.", "r²SCAN puts the filled 5f levels of uranium too high and the empty ones too low, so the real gap may be much wider than r²SCAN's.", "r²SCAN can choose the wrong magnetic order, or give one to a crystal that really has none."], "caution": "Some of these results are doubtful; see the notes after them.", "structure": {"cell": {"a": 6.659, "b": 11.277, "c": 6.828, "beta": 97.19}, "sites": [["Ag", "4g", 0, 0.1279, 0], ["U", "2c", 0, 0, 0.5], ["V", "4h", 0, 0.3478, 0.5], ["Se", "4i", 0.3219, 0, 0.2637], ["Se", "8j", 0.2055, 0.1824, 0.7142]], "relaxed_in": "r²SCAN", "starting_structure": "a calculated one from the Alexandria database"}, "values": {"electron_mass_mₑ": 2.1, "electron_masses_by_direction_mₑ": {"along b": 0.97, "at 2° from a": 4.1, "at 2° from the normal to the ab plane": 7.7}, "electron_density_of_states_mass_mₑ": 1.5, "effective_density_of_conduction_states_at_300_K_per_cm3": 4.7e+19, "conduction_bottom_at": "zone-boundary point k = (0, 1, 0)", "distance_to_the_next_conduction_band_of_its_spin_eV": 0.16, "distance_to_the_conduction_bottom_of_the_other_spin_eV": 0.72, "hole_mass_mₑ": 2.3, "hole_masses_by_direction_mₑ": {"along b": 1.8, "at 14° from [10−1]": 2.1, "at 16° from [101]": 4.0}, "hole_density_of_states_mass_mₑ": 2.2, "effective_density_of_valence_states_at_300_K_per_cm3": 8.3e+19, "valence_top_at": "near k = (0.31, 0, −0.37)", "distance_to_the_next_valence_band_of_its_spin_eV": 0.23, "distance_to_the_valence_top_of_the_other_spin_eV": 0.49}, "ground_state": {"method": "r²SCAN", "program": "dft", "energy_above_hull_meV_per_atom": 6, "magnetic_order": "ferromagnetic", "kind_of_order_is_decided_in_this_method": false}, "notes_on_the_results": {"notes": ["The gap of these bands, 0.30 eV, is well under HSE06's, 0.85, so their edges may be other states than the real ones, or have other shapes.", "The real crystal may be a metal, without these band edges.", "The remaining notes are on the crystal's structure and ground state.", "The magnetic order is undecided, since the lowest states are too close to rank with confidence.", "The gap depends on the order: in r²SCAN and on the same k-points, another state, with opposed spins and no net moment, has a gap that is 0.06 eV wider."]}, "run_times": {"this_property": ["r²SCAN single point with band energies, 6 runs (11 atoms, 192 k-points, spin-polarised): from 29 s (bands at 1 k-point) to 1.9 min (bands at 320 k-points) on 16 vCPUs, summing to 5.9 min.", "BoltzTraP2, band interpolation and Boltzmann transport (11 atoms, 7 bands, 564 irreducible k-points): 6 s on 4 vCPUs (Intel Xeon).", "Together these used 95 vCPU-minutes."]}}